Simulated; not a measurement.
{"formula": "NdAu3Al7", "space_group": "R-3c", "property": "relaxed structure and formation energy", "method": {"name": "r²SCAN", "program": "our DFT code", "known_error": "On compounds of trivalent lanthanides with 4f in the core in our tests, it missed measured volumes by 1.5% and five formation enthalpies by 0.1 eV per atom on average. Its competing phases and elements may have used one too. Put on one zero, their energies agreed within 0.13 meV per atom in nine of ten, but about one magnetic run in fifty ended in another state."}, "notes": ["A learned potential took the relaxation's first steps, and DFT finished it. No distortion of lower symmetry was looked for, except any that an order of spins or orbitals brings, so the crystal may be unstable against one.", "The values with spin–orbit coupling rest on a further run, with no atom moved. All the others leave it out. The coupling's change in the states at the Fermi level is from a coarse mesh of k-points, which in our tests left it up to 0.06 per eV per atom off.", "The hull is built from a list of measured and predicted phases of these elements, in the same method. Most of those were relaxed by a learned potential and then loosely by DFT, which in a few left the potential's cell as it was.", "The states at the Fermi level are averaged over about 0.1 eV.", "A label such as Al1 counts that element's sites, in the structure's order.", "The formation energy is relative to double hcp Nd, fcc Au and fcc Al.", "Our list of phases has no other structure of this formula, so none was compared.", "Nd is calculated as trivalent, with its 4f electrons held in the core, so their moment and levels are left out. Its PAW file is pslibrary's, regenerated with an added f projector that was set by agreement with VASP.", "Holding 4f in the core leaves false steps in formation energy from one lanthanide to the next. The energy above the hull mostly cancels these steps. A frozen 4f shell overstates the lanthanides' contraction. In our r²SCAN tests against measured cells, insulators' volumes were typically 2% too large with Pr or Nd and 1 to 2% too small with Dy to Tm, against 0.5% too large with Y, La or Lu.", "Its values with spin–orbit coupling are our DFT code's without it, plus the changes that VASP finds in r²SCAN, since our DFT code can't add it with our PAW files that hold 4f electrons in the core."], "values": {"formation_energy_eV_per_atom": -0.567, "energy_above_hull_meV_per_atom": 14, "band_gap_eV": 0.0, "states_at_fermi_level_per_eV_per_atom": 0.18, "unenhanced_sommerfeld_coefficient_mJ_per_K2_per_mol_of_atoms": 0.42, "density_g_per_cm3": 7.66, "volume_Å3_per_atom": 18.2, "magnetic_order_without_4f_moments": "none", "formation_energy_with_spin_orbit_eV_per_atom": -0.57, "band_gap_with_spin_orbit_eV": 0.0, "states_at_fermi_level_with_spin_orbit_per_eV_per_atom": 0.18, "dimensions_of_bonding": 3, "is_polar": false, "nearest_neighbours_Å": {"Au–Al": 2.58, "Nd–Au": 3.26}, "neighbours": {"Nd": "6 Au at 3.26 Å and 12 Al (6 at 3.31 and 6 at 3.39 Å)", "Au": "7 Al at 2.58 to 2.67 Å and 2 Nd at 3.26 Å", "Al1": "3 Au at 2.62 Å and 6 Al at 2.88 Å", "Al2": "3 Au (1 at 2.58, 1 at 2.63 and 1 at 2.67 Å), 5 Al (2 at 2.80, 1 at 2.88 and 2 at 2.90 Å) and 2 Nd at 3.31 and 3.39 Å"}, "lowest_mixture_of_other_formulas": [{"formula": "AuAl2", "space_group": "Fm-3m", "share_of_atoms": 0.545, "formation_energy_eV_per_atom": -0.483, "structure_is_from": "the Materials Project"}, {"formula": "NdAuAl3", "space_group": "I4mm", "share_of_atoms": 0.455, "formation_energy_eV_per_atom": -0.7, "structure_is_by_analogy": true}], "energy_above_that_mixture_meV_per_atom": 14}, "measured": ["Measured at an unlisted temperature: a = 8.089 Å and c = 21.044 Å (Latturner et al., Journal of Solid State Chemistry 170, 48, 2003; COD 1534426). The relaxed volume is 0.8% larger. In the measured cell, the relaxed fractional coordinates put every atom within 0.02 Å of its measured place.", "Measured: volume 18.07 Å³/atom (diffraction)."], "structure": {"cell": {"a": 8.111, "c": 21.089}, "sites": [["Nd", "6b", 0, 0, 0], ["Au", "18e", 0.3225, 0, 0.25], ["Al", "6a", 0, 0, 0.25], ["Al", "36f", 0.0099, 0.2041, 0.1371]], "relaxed_in": "r²SCAN", "before_relaxation": {"source": "a measured one from the Crystallography Open Database", "space_group": "R-3c", "cell": {"a": 8.089, "c": 21.044}, "sites": [["Nd", "6b", 0, 0, 0], ["Au", "18e", 0.3228, 0, 0.25], ["Al", "6a", 0, 0, 0.25], ["Al", "36f", 0.0105, 0.2064, 0.1369]]}}, "notes_on_the_results": {"notes": ["The relaxed crystal is itself among the listed phases, one from the Materials Project, and the Materials Project or the COD lists a sample in its space group.", "No lower state came from starting with parallel spins."]}, "run_times": {"relaxation_and_ground_state": ["The learned potential PET-OMat, first guess at the structure, which DFT may not use (22 atoms): 9 s on 4 vCPUs (AMD EPYC).", "Our DFT code, r²SCAN single point, 2 runs (22 atoms): 12 s (108 k-points, light settings) and 16 s (3×3×3 k-mesh, spin-polarised) on 4 vCPUs (AMD EPYC).", "Our DFT code, r²SCAN single point, 3 runs (22 atoms): from 9 s to 14 s (both of those: 108 k-points, spin-polarised, light settings) on 16 vCPUs (AMD EPYC), summing to 32 s.", "Our DFT code, r²SCAN relaxation (22 atoms, 100 k-points, 5 steps): 21 s on 16 vCPUs (AMD EPYC).", "Our DFT code, r²SCAN single point with band energies (22 atoms, 5×5×5 k-mesh, bands at 65 k-points): 22 s on 16 vCPUs (AMD EPYC)."]}}